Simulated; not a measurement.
{"formula": "In2AlP3", "space_group": "I-4m2", "property": "Seebeck coefficient against doping and temperature", "of": {"carriers": "holes"}, "method": {"name": "Boltzmann equation at a constant relaxation time, on r²SCAN's bands with spin–orbit coupling", "program": "The DFT code and BoltzTraP2 26.3.1", "known_error": "In our only tests with gaps over 1 eV in r²SCAN, on three oxides and TiCoSb, whose gaps reach 2.2 eV, it fell short of all 14 measured coefficients, typically by a third. Our checks add no k-points between the lines that a note describes, so a value can occasionally be off by several times what they show, above all where many bands cross near an edge, as in a supercell."}, "notes": ["Each mass is that of one parabolic band with as many holes and the same conductivity or Seebeck coefficient.", "The values without an axis are for grains of all orientations side by side.", "While one sign of carrier conducts, the coefficient depends on how the relaxation time changes with energy, and not on its length. The second set of values has scattering in proportion to the density of states, which in doped crystals missed measurements by more, nearly always falling short, and sometimes had the wrong sign.", "Doping only moves the Fermi level in the static crystal's bands, which is crude at 10²¹ per cm³. Phonon drag and polarons are left out, and whether the crystal can be so doped or so heated isn't calculated.", "The remaining notes are on the crystal's structure and ground state.", "The gap in r²SCAN is typically 20 to 30% too narrow, by our tests."], "caution": "Some of these results are doubtful; see the notes after them.", "values": {"net_doping_per_cm3": [1e+18, 1e+19, 1e+20, 1e+21], "seebeck_coefficient_microvolt_per_K": {"300 K": [482, 292, 131, 52], "600 K": [604, 408, 224, 96], "900 K": [677, 479, 288, 130]}, "seebeck_coefficient_with_scattering_by_density_of_states_microvolt_per_K": {"300 K": [369, 192, 71, 18], "600 K": [503, 309, 138, 42], "900 K": [577, 381, 196, 68]}, "seebeck_coefficient_by_axis_microvolt_per_K": {"a": {"300 K": [482, 292, 130, 52], "600 K": [603, 406, 222, 97], "900 K": [676, 479, 288, 134]}, "c": {"300 K": [481, 290, 131, 54], "600 K": [609, 412, 230, 92], "900 K": [678, 480, 288, 120]}}, "conductivity_over_relaxation_time_1e18_per_ohm_m_s": {"300 K": [0.055, 0.55, 5.2, 42], "600 K": [0.049, 0.49, 4.8, 40], "900 K": [0.045, 0.45, 4.4, 39]}, "conductivity_over_relaxation_time_by_axis_1e18_per_ohm_m_s": {"a": {"300 K": [0.059, 0.59, 5.6, 42], "600 K": [0.053, 0.53, 5.1, 42], "900 K": [0.048, 0.48, 4.6, 41]}, "c": {"300 K": [0.047, 0.47, 4.3, 40], "600 K": [0.043, 0.43, 4.1, 38], "900 K": [0.039, 0.39, 3.9, 35]}}, "undoped_seebeck_coefficient_microvolt_per_K": {"900 K": -340}, "undoped_seebeck_coefficient_with_scattering_by_density_of_states_microvolt_per_K": {"900 K": -853}, "undoped_seebeck_coefficient_by_axis_microvolt_per_K": {"a": {"900 K": -409}, "c": {"900 K": null}}, "undoped_conductivity_over_relaxation_time_1e18_per_ohm_m_s": {"900 K": 0.00011}, "undoped_conductivity_over_relaxation_time_by_axis_1e18_per_ohm_m_s": {"a": {"900 K": 0.00013}, "c": {"900 K": 7.6e-05}}, "undoped_carriers_of_each_sign_per_cm3": {"900 K": 860000000000000.0}, "fermi_level_below_the_valence_band_top_eV": {"300 K": [-0.06, 0.0, 0.09, 0.28], "600 K": [-0.21, -0.09, 0.05, 0.27], "900 K": [-0.38, -0.2, -0.01, 0.24]}, "conductivity_mass_in_electron_masses": {"300 K": [0.51, 0.52, 0.54, 0.68], "600 K": [0.57, 0.57, 0.59, 0.7], "900 K": [0.63, 0.63, 0.64, 0.73]}, "seebeck_mass_in_electron_masses": {"300 K": [0.91, 0.95, 1.1, 1.8], "600 K": [1.2, 1.2, 1.3, 1.7], "900 K": [1.4, 1.4, 1.4, 1.7]}, "highest_power_factor_over_relaxation_time_1e10_W_per_m_K2_s": {"300 K": 11, "600 K": 37, "900 K": 65}, "doping_at_that_power_factor_per_cm3": {"300 K": 1e+21, "600 K": 9e+20, "900 K": 1e+21}, "seebeck_coefficient_at_that_power_factor_microvolt_per_K": {"300 K": 52, "600 K": 99, "900 K": 132}, "with_a_coefficient_of_at_least_100_microvolt_per_K": {"highest_power_factor_over_relaxation_time_1e10_W_per_m_K2_s": {"300 K": 9.1, "600 K": 37}, "doping_at_that_power_factor_per_cm3": {"300 K": 2e+20, "600 K": 9e+20}, "seebeck_coefficient_at_that_power_factor_microvolt_per_K": {"300 K": 102, "600 K": 101}}, "gap_of_these_bands_eV": 1.75}, "structure": {"cell": {"a": 4.067, "c": 17.308}, "sites": [["In", "4e", 0, 0, 0.3377], ["Al", "2a", 0, 0, 0], ["P", "2c", 0, 0.5, 0.25], ["P", "4f", 0, 0.5, 0.5737]], "relaxed_in": "r²SCAN", "starting_structure": "a calculated one, made by putting other elements into a structure from the Materials Project or the Crystallography Open Database and relaxing it with the learned potential PET-OMat"}, "ground_state": {"method": "r²SCAN", "program": "dft", "energy_above_hull_meV_per_atom": 15, "magnetic_order": "none"}, "notes_on_the_results": {"notes": ["The bands have a gap of 1.75 eV, against a gap of 1.77 eV without spin–orbit coupling.", "Within 0.3 eV of their top, the valence bands have maxima at Γ (one valley), at Γ (one valley, 0.05 eV lower) and at Γ (one valley, 0.28 eV lower).", "The sums count the calculated bands' states within 1.2 eV of the band edges, with BoltzTraP2's limit on the Fermi function's argument (fd._FD_XMAX) set to 60. For the second set, our script finds the mean squared velocity at each energy in bins of 0.005 meV, on up to eight randomly shifted k-meshes.", "BoltzTraP2 interpolated the bands from 611 k-points that symmetry leaves distinct, and misses further points near the edges by about 1 meV. The crystal's lattice planes lie up to 8.7 Å apart, so each k-point near a band edge was put on a line of 12 across the zone, at right angles to those planes. As a check, the sums were repeated with lines of half as many, and with a Fourier series that is smoother from one line to the next, each time with other random shifts. That changes the given tables of Seebeck coefficients and conductivities by 2% or less, with a coefficient's size taken as at least 86 μV/K and at most 500. Any that it changes by over 5%, or doesn't give, is null, as is an axis's coefficient wherever its conductivity is. So is any mass or power factor that rests on one, or itself changes by over 10%, or whose best doping isn't settled.", "The undoped values hang on the gap, and the coefficient above all on the assumption that electrons and holes have the same relaxation time. At 900 K they hold only for a perfect crystal, since a real one's defects can outnumber so few carriers. At 300 and 600 K so few carriers cross the gap that they aren't given.", "The highest power factor is sought among the dopings of 10¹⁷ to 10²¹ per cm³ that give the coefficient the carriers' own sign, and leave the Fermi level within 0.5 eV of the gap. At 300 K it is still rising at one of those limits. At 300 and 600 K its coefficient is under 100 μV/K in size, so the carriers' own conduction of heat would leave a poor thermoelectric."]}, "run_times": {"this_property": ["r²SCAN+SOC single point with band energies, 4 runs (6 atoms, 64 k-points): from 14 s (bands at 19 k-points) to 2.5 min (bands at 180 k-points) on 4 vCPUs, summing to 5.4 min.", "r²SCAN+SOC single point with band energies, 2 runs (6 atoms, 64 k-points): 16 s (bands at 121 k-points) and 16 s (bands at 119 k-points) on 16 vCPUs (AMD EPYC).", "BoltzTraP2, band interpolation and Boltzmann transport, 3 runs (6 atoms, 14 bands): from 37 s (611 irreducible k-points) to 50 s (481 irreducible k-points) on 4 vCPUs (AMD EPYC), summing to 2.3 min.", "BoltzTraP2, band interpolation and search for valleys (6 atoms, 14 bands, 257 irreducible k-points): 12 s on 4 vCPUs (AMD EPYC).", "Together these used 40 vCPU-minutes."]}}